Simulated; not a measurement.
{"series": "F at the O vacancy of amorphous InGa₃Zn₂O₈ in a stack of amorphous HfO₂ on amorphous InGa₃Zn₂O₈, by its depth at interface 1, amorphous InGa₃Zn₂O₈ under amorphous HfO₂", "what_changes": "its depth, and with it the local bonds and strain, which differ from site to site", "about": "These values are gathered from the members' own records, and the series may have further members that aren't given here. A pair of members is compared in the methods that have both. The methods disagree on it if two put it in opposite orders, each by more than any stated margin, and it's otherwise too close to tell if one is within that margin. Signs are counted likewise. A percentage is null where the mean size is within the margin. Agreement between methods doesn't show that they're right.", "quantities": [{"quantity": "the binding energy against the free atoms or radicals, in eV, with the Fermi level at mid-gap in amorphous InGa₃Zn₂O₈", "methods_and_checks": ["Plane-wave PAW DFT, with waves that fade out about a cutoff of 510 eV and end at 561, the one k-point (¼, ¼, ¼) and 0.01 eV of Gaussian smearing. The meta-GGA r²SCAN and the screened hybrid HSE06 each relaxed all the atoms, at a fixed lattice. The learned potential PET-MAD proposed the forms. Each defect is in its lowest held charge, and a group such as OH is whole unless a note says otherwise. A layer's band edges are calculated apart, in the same functional on a k-mesh, and lined up by the potential at its inner atoms. They are the bulk material's, and lack a thin layer's confinement, though a monolayer's are those of the lone sheet. A crystal's have r²SCAN's shift from spin–orbit coupling, which nothing else has, and a glass's lie in the tails of its bands. Against 10 measured activation energies of H₂'s reaction with dangling bonds and of the H's loss, with zero-point terms, HSE06 was 0.35 eV off on average (16% of their size). That missed our marks, but beat predicting no change between like cases. The others' mean misses were: HISS 0.36 eV (17%), r²SCAN 0.39 eV (18%). At the Si and Ge of a channel, its barriers counted from H₂ in the gas were on average 0.33 eV too low (21%), and its energies to free an H atom 0.48 eV too high (18%). Some of the measured barriers count from H₂ dissolved in the oxide, which could move that first error by 0.1 eV (6%) either way. Those are all in Si, SiGe, SiC or SiO₂, and no other material's, passivant's or step's energy was checked. r²SCAN's anharmonic X–H stretches were on average 2.6% from 12 measured ones, some of them on free surfaces. That failed our check, as it did no better between like cases than predicting no change. Against 10 measured levels of dangling bonds at Si and SiC under SiO₂, HSE06 was 0.58 eV off on average (28% of the gap). That failed our check, as it did no better between like cases than predicting no change. On Si its +1/0 levels were on average 0.31 eV too low (28%), and its 0/−1 levels 0.13 eV too high (12%). On SiC those of a C adatom over a second-layer C, which may not be the measured centre, were 2.01 eV too high (62%). Against 46 measured levels of main-group defects in bulk crystals, placed in the middle of such stacks' channels, HSE06 gave a value for 43, and was 0.13 eV off on average (7% of the gap). That missed our marks, but beat predicting no change between like cases. Against 24 measured levels of transition metals placed likewise, HSE06 was 0.18 eV off on average (13% of the gap). That passed our check. Against 9 measured levels in insulators, which are less surely assigned, HSE06 gave a value for 7, and was 0.54 eV off on average (8% of the insulator's calculated gap), mostly too low. That missed our marks, but beat predicting no change between like cases. Against 36 measured valence offsets at insulators, HSE06 was 0.73 eV off on average (36% of their size), mostly too low. That missed our marks, but beat predicting no change between like cases. HSE06's isotropic hyperfine couplings were a median of 22% from 9 measured ones. That missed our marks, but beat predicting no change between like cases."], "members": [{"member": "at a depth of 0.7 Å (O257, which was bonded to one Ga, one Hf and one Zn)", "note": "At mid-gap HSE06 has the charge +2 when bare, and +1 with the passivant. Bare: In HSE06's charge +2 and +1 the atoms that have moved or rebonded reach nearly or right across the cell, so that form may need its own periodic images. Bare: In r²SCAN charge +2 lies 0.56 eV lower, by its relaxation alone, once the defect has moved to a site nearby, which isn't counted here. Bare: In HSE06 these atoms have left their sites in the clean stack, by up to 1.5 Å: in charge +1, Zn51. The energies and levels of such a charge include that rearrangement. With the passivant: In charge +1 the atoms ended in different forms in HSE06 and r²SCAN, so part of their difference is one of structure.", "HSE06": 3.05, "r²SCAN": 3.7}, {"member": "at a depth of 1.4 Å (O213, which was bonded to two Ga and one Hf)", "note": "At mid-gap HSE06 has the charge +2 when bare, and +1 with the passivant. Bare: In HSE06's charge +2 and 0 the atoms that have moved or rebonded reach nearly or right across the cell, so that form may need its own periodic images. Bare: In HSE06 these atoms have left their sites in the clean stack, by up to 1.8 Å: in charge +2 and +1, Zn51 and O114; in charge 0, Ga33, Zn51 and O114. The energies and levels of such a charge include that rearrangement. With the passivant: In HSE06 these atoms have left their sites in the clean stack, by up to 1.6 Å: in charge +1, Zn42. The energies and levels of such a charge include that rearrangement. With the passivant: In HSE06's charge +1 the stack has rebonded well beyond the defect, and an atom over 5 Å away has moved by over 1 Å. Its energy and levels include that rearrangement."}, {"member": "at a depth of 2.5 Å (O227, which was bonded to two Ga and one In)", "note": "At mid-gap HSE06 has the charge +2 when bare, and +1 with the passivant. Bare: In HSE06's charge +2 the stack has rebonded well beyond the defect, and an atom over 5 Å away has moved by over 1 Å. Its energy and levels include that rearrangement.", "HSE06": 3.57, "HISS": 3.75, "r²SCAN": 4.19}, {"member": "at a depth of 6.3 Å (O65, which was bonded to two Ga and one In)", "note": "At mid-gap HSE06 has the charge +2 when bare, and +1 with the passivant. Bare: In r²SCAN charge +2 lies 2.44 eV lower, by its relaxation alone, once the defect has moved to a site nearby, which isn't counted here. Bare: In charge +1 the atoms ended in different forms in HSE06 and r²SCAN, so part of their difference is one of structure. With the passivant: In HSE06 these atoms have left their sites in the clean stack, by up to 1.9 Å: in charge +1, Ga17. The energies and levels of such a charge include that rearrangement.", "HSE06": 5.16, "HISS": 5.51, "r²SCAN": 5.64}]}, {"quantity": "the energy that passivation takes up, in eV, with atoms exchanged with their elements and the Fermi level at mid-gap in amorphous InGa₃Zn₂O₈", "methods_and_checks": ["Plane-wave PAW DFT, with waves that fade out about a cutoff of 510 eV and end at 561, the one k-point (¼, ¼, ¼) and 0.01 eV of Gaussian smearing. The meta-GGA r²SCAN and the screened hybrid HSE06 each relaxed all the atoms, at a fixed lattice. The learned potential PET-MAD proposed the forms. Each defect is in its lowest held charge, and a group such as OH is whole unless a note says otherwise. A layer's band edges are calculated apart, in the same functional on a k-mesh, and lined up by the potential at its inner atoms. They are the bulk material's, and lack a thin layer's confinement, though a monolayer's are those of the lone sheet. A crystal's have r²SCAN's shift from spin–orbit coupling, which nothing else has, and a glass's lie in the tails of its bands. Against 10 measured activation energies of H₂'s reaction with dangling bonds and of the H's loss, with zero-point terms, HSE06 was 0.35 eV off on average (16% of their size). That missed our marks, but beat predicting no change between like cases. The others' mean misses were: HISS 0.36 eV (17%), r²SCAN 0.39 eV (18%). At the Si and Ge of a channel, its barriers counted from H₂ in the gas were on average 0.33 eV too low (21%), and its energies to free an H atom 0.48 eV too high (18%). Some of the measured barriers count from H₂ dissolved in the oxide, which could move that first error by 0.1 eV (6%) either way. Those are all in Si, SiGe, SiC or SiO₂, and no other material's, passivant's or step's energy was checked. r²SCAN's anharmonic X–H stretches were on average 2.6% from 12 measured ones, some of them on free surfaces. That failed our check, as it did no better between like cases than predicting no change. Against 10 measured levels of dangling bonds at Si and SiC under SiO₂, HSE06 was 0.58 eV off on average (28% of the gap). That failed our check, as it did no better between like cases than predicting no change. On Si its +1/0 levels were on average 0.31 eV too low (28%), and its 0/−1 levels 0.13 eV too high (12%). On SiC those of a C adatom over a second-layer C, which may not be the measured centre, were 2.01 eV too high (62%). Against 46 measured levels of main-group defects in bulk crystals, placed in the middle of such stacks' channels, HSE06 gave a value for 43, and was 0.13 eV off on average (7% of the gap). That missed our marks, but beat predicting no change between like cases. Against 24 measured levels of transition metals placed likewise, HSE06 was 0.18 eV off on average (13% of the gap). That passed our check. Against 9 measured levels in insulators, which are less surely assigned, HSE06 gave a value for 7, and was 0.54 eV off on average (8% of the insulator's calculated gap), mostly too low. That missed our marks, but beat predicting no change between like cases. Against 36 measured valence offsets at insulators, HSE06 was 0.73 eV off on average (36% of their size), mostly too low. That missed our marks, but beat predicting no change between like cases. HSE06's isotropic hyperfine couplings were a median of 22% from 9 measured ones. That missed our marks, but beat predicting no change between like cases."], "members": [{"member": "at a depth of 0.7 Å (O257, which was bonded to one Ga, one Hf and one Zn)", "note": "At mid-gap HSE06 has the charge +2 when bare, and +1 with the passivant. Bare: In HSE06's charge +2 and +1 the atoms that have moved or rebonded reach nearly or right across the cell, so that form may need its own periodic images. Bare: In r²SCAN charge +2 lies 0.56 eV lower, by its relaxation alone, once the defect has moved to a site nearby, which isn't counted here. Bare: In HSE06 these atoms have left their sites in the clean stack, by up to 1.5 Å: in charge +1, Zn51. The energies and levels of such a charge include that rearrangement. With the passivant: In charge +1 the atoms ended in different forms in HSE06 and r²SCAN, so part of their difference is one of structure.", "HSE06": -2.28, "HISS": -2.46, "r²SCAN": -2.84}, {"member": "at a depth of 1.4 Å (O213, which was bonded to two Ga and one Hf)", "note": "At mid-gap HSE06 has the charge +2 when bare, and +1 with the passivant. Bare: In HSE06's charge +2 and 0 the atoms that have moved or rebonded reach nearly or right across the cell, so that form may need its own periodic images. Bare: In HSE06 these atoms have left their sites in the clean stack, by up to 1.8 Å: in charge +2 and +1, Zn51 and O114; in charge 0, Ga33, Zn51 and O114. The energies and levels of such a charge include that rearrangement. With the passivant: In HSE06 these atoms have left their sites in the clean stack, by up to 1.6 Å: in charge +1, Zn42. The energies and levels of such a charge include that rearrangement. With the passivant: In HSE06's charge +1 the stack has rebonded well beyond the defect, and an atom over 5 Å away has moved by over 1 Å. Its energy and levels include that rearrangement."}, {"member": "at a depth of 2.5 Å (O227, which was bonded to two Ga and one In)", "note": "At mid-gap HSE06 has the charge +2 when bare, and +1 with the passivant. Bare: In HSE06's charge +2 the stack has rebonded well beyond the defect, and an atom over 5 Å away has moved by over 1 Å. Its energy and levels include that rearrangement.", "HSE06": -2.79, "HISS": -3.1, "r²SCAN": -3.33}, {"member": "at a depth of 6.3 Å (O65, which was bonded to two Ga and one In)", "note": "At mid-gap HSE06 has the charge +2 when bare, and +1 with the passivant. Bare: In r²SCAN charge +2 lies 2.44 eV lower, by its relaxation alone, once the defect has moved to a site nearby, which isn't counted here. Bare: In charge +1 the atoms ended in different forms in HSE06 and r²SCAN, so part of their difference is one of structure. With the passivant: In HSE06 these atoms have left their sites in the clean stack, by up to 1.9 Å: in charge +1, Ga17. The energies and levels of such a charge include that rearrangement.", "HSE06": -4.38, "HISS": -4.86, "r²SCAN": -4.78}]}]}